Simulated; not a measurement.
{"formula": "Lu2Zn17", "space_group": "R-3m", "property": "Bader charges", "method": {"name": "r²SCAN, with Bader's analysis of the density", "program": "our DFT code", "known_error": "In our tests on over 100 crystals, our DFT code's and VASP's mean charges of an element differed by 0.01 e in the median, and by about 0.3 e at most, in perchlorates, where our DFT code's match a calculation with all the electrons."}, "notes": ["Sites are numbered by element in the order of the structure's list, and are given only where an element's atoms differ by 0.05 e or more.", "A Bader charge is not an oxidation state: in a salt it's usually smaller, and in an alloy it also counts how the atoms share the space.", "Our own script averages the atoms' charges, and gives any maximum of the density on a bond between two like atoms of a non-metal or metalloid to those atoms.", "Electrons between the atoms, as in an electride, count as an atom's unless the density has a maximum there."], "structure": {"cell": {"a": 8.789, "c": 12.913}, "sites": [["Lu", "6c", 0, 0, 0.3346], ["Zn", "6c", 0, 0, 0.0998], ["Zn", "9d", 0.5, 0, 0.5], ["Zn", "18f", 0.2987, 0, 0], ["Zn", "18h", 0.1619, 0.8381, 0.4858]], "relaxed_in": "r²SCAN", "starting_structure": "a measured one from the Crystallography Open Database"}, "values": {"mean_charges_e": {"Lu": 1.59, "Zn": -0.19}, "charges_of_unlike_sites_e": {"Zn1": -0.14, "Zn2": -0.14, "Zn3": -0.2, "Zn4": -0.22}, "mean_basin_volumes_Å3": {"Lu": 16.0, "Zn": 15.1}}, "ground_state": {"method": "r²SCAN", "program": "our DFT code", "energy_above_hull_meV_per_atom": 0, "magnetic_order": "none"}, "run_times": {"this_property": ["Our DFT code, r²SCAN single point with Bader charges (19 atoms, 400 k-points): 31 s on 16 vCPUs (AMD EPYC)."]}}